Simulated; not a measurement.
{"formula": "CrSeS", "space_group": "P-6m2", "property": "refractive index and optical absorption", "method": {"name": "r²SCAN+rVV10 by independent particles, moved to HSE06's gap, without excitons, local fields, phonons or spin–orbit coupling", "program": "dft", "known_error": "We have no test on magnets, and in our tests on 54 other crystals with direct gaps over 1.2 eV, it missed the refractive index measured below the gap by 3% on average."}, "notes": ["HSE06 can open a false gap in a magnetic chalcogenide, pnictide or intermetallic compound of V, Cr, Fe, Co or Ni that is really a metal, or make a real gap far too wide: in one of our tests three times the measured one.", "The onsets share the error of HSE06's gap. In our tests on 44 magnetic insulators of 3d metals, HSE06 missed the measured gap, mostly an edge of absorption, by 0.7 eV on average, and was usually too wide.", "The remaining notes are on the crystal's structure and ground state.", "r²SCAN+rVV10 can choose the wrong magnetic order, or give one to a crystal that really has none."], "caution": "Some of these results are doubtful; see the notes after them.", "structure": {"cell": {"a": 3.211, "c": 12.511}, "sites": [["Cr", "1a", 0, 0, 0], ["Cr", "1b", 0, 0, 0.5], ["Se", "2h", "1/3", "2/3", 0.1274], ["S", "2i", "2/3", "1/3", 0.3855]], "relaxed_in": "r²SCAN+rVV10", "starting_structure": "a calculated one from the Open Quantum Materials Database"}, "values": {"refractive_index_at_long_wavelengths": 4.5, "electronic_permittivity": 20.3, "refractive_index_at_589_nm": 4.1, "refractive_index_at_589_nm_by_polarisation": {"across c": 4.31, "along c": 3.67}, "birefringence_at_long_wavelengths": 1.761, "birefringence_at_589_nm": 0.942, "abbe_number": null, "onset_of_direct_absorption_at_1_per_μm_eV": 0.45, "onset_above_band_gap_eV": 0.23, "onset_of_direct_absorption_at_10_per_μm_eV": 0.94, "direct_absorption_at_589_nm_per_μm": 19, "efficiency_of_an_ideal_solar_cell_0.5_μm_thick_by_direct_absorption_percent": 1.9}, "ground_state": {"method": "r²SCAN+rVV10", "program": "dft", "energy_above_hull_meV_per_atom": 214, "magnetic_order": "antiferromagnetic"}, "notes_on_the_results": {"notes": ["Every transition is moved up by 0.26 eV, which makes the least direct gap 0.45 eV, as in HSE06. The band gap in HSE06 is 0.22 eV, and without phonons nothing is absorbed between the two.", "The transition across r²SCAN+rVV10's least direct gap is forbidden or nearly so: its Kane energy 2|p|²/m is under 0.01 eV. The first transition at that point whose mean Kane energy is 1 eV or more lies 2.39 eV higher.", "The polarisations' onsets lie close together: their spread, from where one reaches 1 per μm to where all do, is 0.04 eV.", "Up to 7 eV, the mean ε₂, smoothed by 0.1 eV, has peaks of 29 at 1.1 eV and 15 at 3.9 eV.", "Light of 589 nm lies above the direct gap, so the index there is the real part of a complex one, which we haven't tested and which can change fast with the wavelength. The mean index rises by 0.0902 from 656 to 486 nm, for an Abbe number of 34.6, which doesn't count, since the crystal absorbs at or near those wavelengths.", "Sunlight (AM1.5G) offers 69.0 mA/cm² above the band gap of 0.22 eV, of which a film 500 nm thick on a mirror, with no reflection at its front, absorbs 63.9 by direct transitions. With only the radiative loss of a perfect absorber with that gap, a film's efficiency would be 1.9%. That is as uncertain as the absorption near the edge.", "The shift exceeds the gap that it corrects, so the strength of the absorption near the edge is uncertain. Where that absorption is strong, the index is uncertain too, even at long wavelengths. In a magnet one shift for all transitions is crude, and those within an ion's own shell, which colour many such crystals, are missing. Its magnetic order, with its orbitals, has less symmetry than the given structure, and so adds to any difference between polarisations. Domains, or warmth, would average that part out. Local fields would lower the index and the absorption most for light polarised perpendicular to its layers. In our tests on four layered semiconductors, that index less the one within the layers was 0.2 to 0.6 too high, so a large birefringence may be half the real one, and a small one many times too small or of the wrong sign.", "The order of its spins splits polarisations that the given structure makes alike, so the spread of the onsets is unsure, and the birefringence may owe something to that order.", "The remaining notes are on the crystal's structure and ground state.", "A non-collinear magnetic order, of which none was calculated, is likely to be lower.", "In its magnetic order, a distortion strains the crystal by up to 0.6% and shifts atoms by up to 0.01 Å, which is averaged out in the structure that is given.", "Calculated moments can open a gap as narrow as this crystal's in one that is really a metal, as r²SCAN's do in TaSe₂, though a real gap may also be wider."]}, "run_times": {"this_property": ["HSE06 single point with band energies, 4 runs (24 atoms, 18 k-points, spin-polarised): from 1.8 min (bands at 4 k-points) to 3.5 min (bands at 8 k-points) on 16 vCPUs (AMD EPYC), summing to 10 min.", "PBEsol+U single point, 5 runs (24 atoms, 8 k-points, spin-polarised): 9 to 21 s each on 4 vCPUs (AMD EPYC), summing to 75 s.", "PBEsol+U search for the lowest filling of the orbitals (24 atoms, 8 k-points, spin-polarised, light settings): 2.0 min on 4 vCPUs (AMD EPYC).", "HSE06 single point (24 atoms, 18 k-points, spin-polarised): 70 s on 16 vCPUs (AMD EPYC).", "r²SCAN+rVV10 single point with independent-particle optics (24 atoms, 210 k-points, 105-point k-mesh for the optics, 272 bands, k·p interpolation between the k-points, spin-polarised): 3.0 min on 16 vCPUs (AMD EPYC).", "r²SCAN+rVV10 single point with independent-particle optics (24 atoms, 210 k-points, 1 k-point for the optics, 69 empty bands, spin-polarised): 2.8 min on 16 vCPUs (AMD EPYC).", "Together these used 4.7 vCPU-hours."]}}